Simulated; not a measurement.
{"material": "amorphous Tm₀.₇B₀.₃O₁.₅ on 4H-SiC", "family": "amorphous insulators on GaN and silicon carbide", "design": {"channel": "4H-SiC", "host": "Tm", "guest": "B", "share": 0.3, "nitrogen": 0}, "what": "one cell of amorphous Tm₀.₇B₀.₃O₁.₅", "formula": "Tm28B12O60", "method": "Quenched from the melt with the learned potential PET-MAD, which also gave the vibrations, and relaxed with its cell in r²SCAN (our DFT code). The gap with vibrations is from one snapshot, so its difference from the gap at rest is noisy. A gap is at Γ. It passes over one filled level for every 20 anions, and up to as many empty ones that are spread over fewer than ten atoms. The optical permittivity is from r²SCAN in VASP.", "check_against_measurements": {"summary": "Barriers for holes were compared with 18 photoemission values from three groups, mostly of simple oxides on GaN. A change of insulator within one group's values was 0.63 eV off, against 1.03 eV for predicting no change, but among the metal oxides alone it was hardly better than predicting no change. Barriers for electrons failed the same check (1.6 eV off, no better than no change), and oxynitrides, the interface's own dipole and the other properties are unchecked.", "properties": {"barrier for holes": {"bar": "missed, with an error in a change of 0.63 eV, where 0.5 was allowed and predicting no change gives 1.03", "least_change_taken_as_resolved": "0.65 eV"}}, "failed": {"barrier for electrons": "an error in a change of 1.63 eV, against a bar of 0.50 and 1.60 for predicting no change"}}, "known_limit": "Against 12 measured cases on GaN and SiC, ten of this method's conduction edges were within about 0.8 eV, as often high as low. MgO's was about 3 eV too low, and that of an oxide of Al and Ti 1.5 eV too high. So a change in the barrier for electrons between insulators was no better than predicting none. Where our DFT code holds a lanthanide's 4f shell in the core, it uses pslibrary's PAW files with an added f projector. That projector was set by agreement with VASP, so a repeat in VASP isn't wholly independent.", "caveats": ["The learned potential treated Tm as Lu. DFT has Tm with its 4f shell in the core, so the edges leave out any 4f levels.", "By our own rule, a cell is partly crystallised if its cations' strongest Bragg peak is over half a perfect crystal's. Glassy ones have 0.15 to 0.4 of it, and some lie between.", "The hybrid's gaps of these glasses can miss those of real films by about 2 eV either way. Silica's is 9.9 eV against a measured 8.9 (Afanas'ev and Stesmans, 2000), and MgO's barriers on GaN are 2.3 eV for holes and 0.1 for electrons, against a measured 1.2 and 2.8 (Supardan and colleagues, 2019)."], "quench_ps": 14.7, "partly_crystallised": false, "density_g_cm3": 7.555, "optical_permittivity_zz": 3.433, "gap_ev": {"r2scan": 4.532, "hse06": 5.64, "dielectric_dependent_pbe0": 6.772, "dielectric_dependent_pbe0_with_vibrations": 6.367}, "cations": {"B": {"anions_around": 3.25, "median_bond_angstrom": 1.394}, "Tm": {"anions_around": 6.571, "median_bond_angstrom": 2.273}}, "largest_force_left_ev_angstrom": 0.025, "structure_from_learned_potential": {"lattice_angstrom": [[11.004, 0.0, 0.0], [0.0, 11.004, 0.0], [0.0, 0.0, 11.004]], "sites_fractional": [["O", 0.7381, 0.026, 0.0543], ["B", 0.0544, 0.5031, 0.8872], ["Tm", 0.976, 0.6944, 0.3835], ["O", 0.0865, 0.9868, 0.2421], ["B", 0.6433, 0.0018, 0.9761], ["O", 0.838, 0.1543, 0.1992], ["Tm", 0.0396, 0.4711, 0.6256], ["B", 0.7224, 0.1193, 0.1546], ["O", 0.2544, 0.1223, 0.1068], ["Tm", 0.4821, 0.88, 0.8518], ["Tm", 0.8808, 0.9826, 0.9164], ["O", 0.2499, 0.3217, 0.3594], ["O", 0.7187, 0.2702, 0.7969], ["O", 0.3582, 0.846, 0.495], ["O", 0.6501, 0.645, 0.608], ["Tm", 0.769, 0.1387, 0.3872], ["O", 0.0233, 0.6008, 0.8013], ["O", 0.8822, 0.4319, 0.1791], ["Tm", 0.2369, 0.9034, 0.3645], ["O", 0.6272, 0.1073, 0.5362], ["O", 0.292, 0.7665, 0.2185], ["Tm", 0.2411, 0.7272, 0.5849], ["O", 0.7256, 0.6485, 0.0753], ["O", 0.8399, 0.3952, 0.6719], ["O", 0.6992, 0.3244, 0.401], ["O", 0.0578, 0.3898, 0.8195], ["O", 0.0689, 0.9992, 0.9724], ["O", 0.2898, 0.5721, 0.7053], ["O", 0.1044, 0.8048, 0.4684], ["Tm", 0.935, 0.2336, 0.776], ["Tm", 0.1949, 0.9146, 0.0871], ["Tm", 0.8418, 0.6831, 0.7714], ["O", 0.6471, 0.2246, 0.1098], ["O", 0.9138, 0.1832, 0.9506], ["O", 0.8693, 0.8231, 0.6505], ["O", 0.5839, 0.8463, 0.655], ["Tm", 0.6759, 0.7394, 0.2655], ["O", 0.0685, 0.353, 0.1111], ["Tm", 0.7441, 0.9746, 0.6343], ["Tm", 0.2191, 0.5936, 0.1422], ["O", 0.6277, 0.3937, 0.6394], ["O", 0.5256, 0.0142, 0.007], ["O", 0.1197, 0.738, 0.0422], ["Tm", 0.7396, 0.4968, 0.5021], ["B", 0.345, 0.3607, 0.2866], ["O", 0.1298, 0.0484, 0.4416], ["Tm", 0.2148, 0.0219, 0.8122], ["Tm", 0.5802, 0.3043, 0.937], ["B", 0.2875, 0.4854, 0.5938], ["O", 0.9631, 0.5023, 0.9906], ["Tm", 0.4739, 0.1264, 0.1781], ["Tm", 0.6933, 0.4032, 0.2144], ["O", 0.6842, 0.5612, 0.3292], ["Tm", 0.9223, 0.6888, 0.0776], ["O", 0.4184, 0.7023, 0.8362], ["O", 0.8872, 0.0491, 0.7378], ["Tm", 0.0241, 0.1586, 0.1014], ["Tm", 0.0698, 0.3857, 0.3196], ["O", 0.6535, 0.8061, 0.4554], ["O", 0.6744, 0.959, 0.8621], ["O", 0.1077, 0.1212, 0.6818], ["O", 0.1595, 0.8419, 0.7203], ["Tm", 0.2179, 0.7125, 0.8642], ["B", 0.7258, 0.3523, 0.7051], ["O", 0.3252, 0.4527, 0.2083], ["O", 0.6323, 0.4627, 0.031], ["B", 0.078, 0.0765, 0.3298], ["O", 0.0707, 0.5815, 0.2596], ["Tm", 0.512, 0.2946, 0.4958], ["B", 0.9684, 0.4234, 0.0909], ["Tm", 0.0158, 0.9536, 0.5994], ["B", 0.3006, 0.1889, 0.0128], ["B", 0.6776, 0.5732, 0.9883], ["Tm", 0.2661, 0.3822, 0.8362], ["O", 0.232, 0.3728, 0.6438], ["O", 0.8709, 0.0178, 0.4902], ["O", 0.2383, 0.2004, 0.9047], ["O", 0.9133, 0.5792, 0.5194], ["B", 0.4062, 0.8284, 0.2091], ["O", 0.8685, 0.7671, 0.2461], ["O", 0.6795, 0.5953, 0.8642], ["Tm", 0.4648, 0.9953, 0.5624], ["O", 0.0414, 0.1883, 0.3024], ["O", 0.3934, 0.0034, 0.7365], ["O", 0.6469, 0.0654, 0.2543], ["O", 0.1815, 0.5253, 0.9434], ["B", 0.6284, 0.7628, 0.5675], ["O", 0.3841, 0.9518, 0.2355], ["O", 0.4546, 0.4047, 0.8336], ["O", 0.2995, 0.8864, 0.9345], ["O", 0.4098, 0.4679, 0.5539], ["Tm", 0.192, 0.2189, 0.5292], ["O", 0.8823, 0.7885, 0.9226], ["O", 0.4583, 0.3012, 0.2965], ["Tm", 0.5024, 0.5583, 0.732], ["O", 0.0265, 0.3311, 0.4991], ["O", 0.4117, 0.2422, 0.0252], ["O", 0.5087, 0.7772, 0.1784], ["O", 0.1933, 0.5474, 0.5154], ["O", 0.3769, 0.1565, 0.5127]]}, "structure_after_r2scan": {"lattice_angstrom": [[10.804, 0.38, 0.606], [0.38, 10.804, -0.358], [0.606, -0.358, 11.02]], "sites_fractional": [["O", 0.6983, 0.9968, 0.0508], ["B", 0.0471, 0.5116, 0.898], ["Tm", 0.9249, 0.7549, 0.4237], ["O", 0.0728, 0.9311, 0.2648], ["B", 0.6157, 0.9714, 0.969], ["O", 0.8224, 0.1202, 0.1627], ["Tm", 0.035, 0.5107, 0.6366], ["B", 0.6904, 0.1021, 0.1471], ["O", 0.2286, 0.1381, 0.121], ["Tm", 0.4644, 0.8856, 0.8159], ["Tm", 0.8777, 0.0285, 0.9482], ["O", 0.2674, 0.3003, 0.3314], ["O", 0.7105, 0.2794, 0.7977], ["O", 0.3697, 0.8209, 0.4587], ["O", 0.6678, 0.6338, 0.6147], ["Tm", 0.7882, 0.0992, 0.366], ["O", 0.997, 0.6182, 0.8353], ["O", 0.8876, 0.38, 0.173], ["Tm", 0.2164, 0.8191, 0.3459], ["O", 0.6332, 0.0933, 0.532], ["O", 0.3285, 0.7506, 0.1629], ["Tm", 0.2834, 0.7129, 0.5878], ["O", 0.741, 0.6521, 0.0576], ["O", 0.8362, 0.4035, 0.6709], ["O", 0.7191, 0.294, 0.3965], ["O", 0.0534, 0.4024, 0.8113], ["O", 0.0643, 0.0225, 0.9981], ["O", 0.2273, 0.5441, 0.7037], ["O", 0.1045, 0.7791, 0.5042], ["Tm", 0.938, 0.2498, 0.7701], ["Tm", 0.202, 0.9278, 0.0928], ["Tm", 0.8062, 0.73, 0.8196], ["O", 0.6265, 0.2103, 0.1009], ["O", 0.9351, 0.2198, 0.9507], ["O", 0.8649, 0.8041, 0.6512], ["O", 0.5877, 0.8472, 0.6356], ["Tm", 0.6742, 0.7102, 0.2613], ["O", 0.0982, 0.4094, 0.15], ["Tm", 0.7452, 0.9768, 0.6456], ["Tm", 0.2238, 0.5864, 0.122], ["O", 0.6282, 0.3832, 0.6322], ["O", 0.4946, 0.0092, 0.9843], ["O", 0.1263, 0.7483, 0.0458], ["Tm", 0.7618, 0.4761, 0.4876], ["B", 0.359, 0.3801, 0.2956], ["O", 0.1362, 0.0264, 0.4404], ["Tm", 0.2009, 0.0384, 0.821], ["Tm", 0.5583, 0.3142, 0.9535], ["B", 0.3026, 0.4806, 0.5856], ["O", 0.965, 0.5097, 0.0175], ["Tm", 0.4316, 0.1388, 0.2221], ["Tm", 0.6878, 0.3681, 0.2176], ["O", 0.6845, 0.5337, 0.3291], ["Tm", 0.9322, 0.7185, 0.0747], ["O", 0.3871, 0.7139, 0.7595], ["O", 0.8819, 0.0542, 0.7504], ["Tm", 0.0133, 0.1951, 0.1225], ["Tm", 0.1155, 0.4621, 0.3572], ["O", 0.7029, 0.7706, 0.4528], ["O", 0.6668, 0.9065, 0.8561], ["O", 0.113, 0.1353, 0.6821], ["O", 0.1547, 0.857, 0.7249], ["Tm", 0.1884, 0.7214, 0.8553], ["B", 0.7228, 0.3547, 0.7032], ["O", 0.3213, 0.4869, 0.2498], ["O", 0.6304, 0.468, 0.0478], ["B", 0.0632, 0.0363, 0.344], ["O", 0.1047, 0.6517, 0.2825], ["Tm", 0.5259, 0.2734, 0.493], ["B", 0.9822, 0.4358, 0.1135], ["Tm", 0.032, 0.9503, 0.6122], ["B", 0.2894, 0.2064, 0.0346], ["B", 0.6736, 0.5724, 0.9942], ["Tm", 0.2625, 0.3733, 0.808], ["O", 0.3184, 0.3443, 0.6028], ["O", 0.8804, 0.9717, 0.4852], ["O", 0.2508, 0.2117, 0.9192], ["O", 0.9371, 0.5605, 0.4721], ["B", 0.4158, 0.8364, 0.1885], ["O", 0.853, 0.7735, 0.2503], ["O", 0.6537, 0.5978, 0.8753], ["Tm", 0.4706, 0.973, 0.521], ["O", 0.9963, 0.142, 0.3213], ["O", 0.3829, 0.0124, 0.7035], ["O", 0.6236, 0.0756, 0.263], ["O", 0.1761, 0.5265, 0.9337], ["B", 0.6536, 0.7465, 0.5667], ["O", 0.3521, 0.9518, 0.2272], ["O", 0.4397, 0.4199, 0.8501], ["O", 0.2867, 0.8914, 0.9158], ["O", 0.4212, 0.5303, 0.5665], ["Tm", 0.2059, 0.2062, 0.5069], ["O", 0.8987, 0.8343, 0.9382], ["O", 0.4815, 0.3369, 0.3082], ["Tm", 0.5153, 0.5537, 0.7333], ["O", 0.0638, 0.3481, 0.5213], ["O", 0.3905, 0.2637, 0.0658], ["O", 0.5362, 0.8107, 0.1844], ["O", 0.2177, 0.5309, 0.5004], ["O", 0.4028, 0.1316, 0.4391]]}, "run_times": ["r²SCAN and HSE06 on the channel's crystal in our DFT code (8 atoms): 8 s on 16 vCPUs (Intel Xeon).", "melt, quench and vibrations of the glass with PET-MAD, 6 runs (100 atoms): 1,548 to 2,704 s each on 4 vCPUs (AMD EPYC).", "r²SCAN relaxation of the glass in our DFT code, 6 runs (100 atoms): 203 to 672 s each on 16 vCPUs (Intel Xeon).", "levels of the glass in our DFT code, once with HSE06 and twice with dielectric-dependent PBE0, 6 runs (100 atoms): 227 to 476 s each on 16 vCPUs (Intel Xeon).", "melt and quench of the insulator on the channel with PET-MAD, 10 runs (280 atoms): 1,419 to 1,628 s each on 16 vCPUs (AMD EPYC).", "r²SCAN relaxation of the stack in our DFT code, 10 runs (376 atoms): 311 to 548 s each on 16 vCPUs (Intel Xeon)."]}